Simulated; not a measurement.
{"formula": "Mn2VO4", "space_group": "Cm", "property": "refractive index and optical absorption", "method": {"name": "r²SCAN+U by independent particles, moved to HSE06's gap, without excitons, local fields, phonons or spin–orbit coupling", "program": "dft", "known_error": "We have no test on magnets, and in our tests on 54 other crystals with direct gaps over 1.2 eV, it missed the refractive index measured below the gap by 3% on average."}, "notes": ["HSE06 can hold up moments and open a false gap in a compound that is really a metal, as many with one d electron or a mixed valence are.", "The onsets share the error of HSE06's gap. In our tests on 44 magnetic insulators of 3d metals, HSE06 missed the measured gap, mostly an edge of absorption, by 0.7 eV on average, and was usually too wide.", "Coordinates of k are in the reciprocal axes of the conventional cell.", "The remaining notes are on the crystal's structure and ground state.", "In our tests on oxides, the gap in r²SCAN with a U missed measured ones by 0.5 eV on average, and was about as often too wide as too narrow.", "r²SCAN+U can choose the wrong magnetic order, or give one to a crystal that really has none.", "With a U, an order of the d orbitals can distort a crystal far more than it really does."], "caution": "Some of these results are doubtful; see the notes after them.", "structure": {"cell": {"a": 10.444, "b": 6.059, "c": 6.101, "beta": 125.53}, "sites": [["Mn", "2a", 0, 0, 0], ["Mn", "2a", 0.3761, 0, 0.6069], ["Mn", "4b", 0.1284, 0.246, 0.6162], ["V", "2a", 0.3771, 0, 0.1038], ["V", "2a", 0.7552, 0, 0.2241], ["O", "2a", 0.1297, 0, 0.4086], ["O", "2a", 0.1411, 0, 0.8786], ["O", "2a", 0.6267, 0, 0.3413], ["O", "2a", 0.6322, 0, 0.8341], ["O", "4b", 0.3616, 0.2263, 0.8649], ["O", "4b", 0.3897, 0.2383, 0.3535]], "relaxed_in": "r²SCAN+U (U = 1.7 eV on Mn and 1 eV on V)", "starting_structure": "a calculated one from the Materials Project"}, "values": {"refractive_index_at_long_wavelengths": 2.87, "electronic_permittivity": 8.26, "refractive_index_at_589_nm": 2.24, "refractive_index_at_589_nm_by_polarisation": {"nearly perpendicular to the ab plane": 1.96, "at 8° from a": 2.31, "along b": 2.53}, "birefringence_at_long_wavelengths": 0.491, "birefringence_at_589_nm": 0.568, "abbe_number": null, "onset_of_direct_absorption_at_1_per_μm_eV": 1.19, "onset_above_band_gap_eV": 0.07, "onset_of_direct_absorption_at_10_per_μm_eV": 1.31, "direct_absorption_at_589_nm_per_μm": 34, "efficiency_of_an_ideal_solar_cell_0.5_μm_thick_by_direct_absorption_percent": 30.6}, "ground_state": {"method": "r²SCAN+U", "program": "dft", "energy_above_hull_meV_per_atom": 75, "magnetic_order": "ferrimagnetic"}, "notes_on_the_results": {"notes": ["Every transition is moved up by 0.86 eV, which makes the least direct gap 1.19 eV, as in HSE06. The band gap in HSE06 is 1.11 eV, and without phonons nothing is absorbed between the two.", "The transition across r²SCAN+U's least direct gap, at a point near k = (0.53, 0.23, 0.31), is weak: its Kane energy 2|p|²/m is 0.06 eV, as a mean over polarisations. No transition at that point up to 3.0 eV higher has a mean Kane energy of 1 eV.", "Up to 8 eV, the mean ε₂, smoothed by 0.1 eV, has peaks of 13 at 1.7 eV and 2.2 at 4.0 eV.", "Light of 589 nm lies above the direct gap, so the index there is the real part of a complex one, which we haven't tested and which can change fast with the wavelength. The mean index doesn't rise from 656 nm to 486, where it is 1.96 and 1.47, so it has no Abbe number.", "Sunlight (AM1.5G) offers 43.9 mA/cm² above the band gap of 1.11 eV, of which a film 500 nm thick on a mirror, with no reflection at its front, absorbs 40.6 by direct transitions. With only the radiative loss of a perfect absorber with that gap, a film's efficiency would be 30.6%. That is as uncertain as the absorption near the edge.", "The shift exceeds the gap that it corrects, so the strength of the absorption near the edge is uncertain. Where that absorption is strong, the index is uncertain too, even at long wavelengths. In a magnet one shift for all transitions is crude, and those within an ion's own shell, which colour many such crystals, are missing.", "The remaining notes are on the crystal's structure and ground state.", "The crystal's relaxation began in space group R3m with 14 atoms in the primitive cell, and didn't keep that symmetry.", "Another structure of this formula, one built by analogy in space group C2/c, lies 66 meV per atom below the crystal.", "Against the structure on which the magnetic orders were first compared, the lowest one's relaxation strains the crystal by up to 1.1% and shifts atoms by up to 0.15 Å."]}, "run_times": {"this_property": ["HSE06 single point with band energies (14 atoms, 48 k-points, bands at 8 k-points, spin-polarised): 2.0 min on 16 vCPUs (Intel Xeon).", "r²SCAN+U single point with independent-particle optics (14 atoms, 6×6×6 k-mesh, 140 bands, k·p interpolation between the k-points, spin-polarised): 68 s on 16 vCPUs (Intel Xeon).", "r²SCAN+U single point with independent-particle optics (14 atoms, 6×6×6 k-mesh, 1 k-point for the optics, 47 empty bands, spin-polarised): 90 s on 16 vCPUs (Intel Xeon).", "Together these used 74 vCPU-minutes."]}}